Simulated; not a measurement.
{"formula": "Ca4MgAl2Si3O14", "space_group": "P1", "property": "quasiparticle band gap", "method": {"name": "G₀W₀ from r²SCAN, without phonons or spin–orbit coupling", "program": "dft", "known_error": "In our tests on 11 crystals to which it gave over 7 eV, G₀W₀ from r²SCAN missed the measured band gap by 0.45 eV on average and by up to 0.9, and was too wide in all five oxides and too narrow in three of four fluorides."}, "notes": ["Excitons absorb light below this gap: by some tens of meV in a covalent semiconductor, by up to several tenths of an eV in an oxide, and by 1 to 4 eV where molecular ions or separate groups, such as NO₂⁻ or VO₄³⁻, hold them.", "The DFT code gives the quasiparticle levels, and our own scripts extrapolate them in plane waves and k-points and interpolate them onto a denser mesh of k-points.", "Coordinates of k are in the reciprocal axes of the conventional cell."], "caution": "Some of these results are doubtful; see the notes after them.", "values": {"band_gap_eV": 7.37, "gap_type": "indirect", "valence_top_at": "zone-boundary point k = (0.5, 0, 0)", "conduction_bottom_at": "Γ", "least_direct_gap_eV": 7.74, "least_direct_gap_at": "Γ", "numerical_error_eV": 0.09, "quasiparticle_weight_at_valence_top": 0.79, "quasiparticle_weight_at_conduction_bottom": 0.86, "gap_between_the_same_states_in_r²SCAN_eV": 5.01, "gap_between_the_same_states_with_bare_exchange_eV": 14.4}, "structure": {"cell": {"a": 5.023, "b": 7.742, "c": 7.777, "alpha": 90.12, "beta": 89.68, "gamma": 89.62}, "sites": [["Ca", "1a", 0, 0, 0], ["Ca", "1a", 0.0238, 0.3421, 0.332], ["Ca", "1a", 0.0233, 0.849, 0.5247], ["Ca", "1a", 0.0347, 0.5292, 0.8442], ["Mg", "1a", 0.5222, 0.1776, 0.6641], ["Al", "1a", 0.5291, 0.6765, 0.1741], ["Al", "1a", 0.5688, 0.8137, 0.8133], ["Si", "1a", 0.4626, 0.0313, 0.3042], ["Si", "1a", 0.4741, 0.3224, 0.0303], ["Si", "1a", 0.585, 0.5349, 0.5222], ["O", "1a", 0.2275, 0.8096, 0.8139], ["O", "1a", 0.266, 0.5389, 0.5169], ["O", "1a", 0.3056, 0.0904, 0.477], ["O", "1a", 0.3316, 0.2924, 0.8483], ["O", "1a", 0.3312, 0.4989, 0.1093], ["O", "1a", 0.3242, 0.8483, 0.2467], ["O", "1a", 0.3469, 0.168, 0.1556], ["O", "1a", 0.7083, 0.6628, 0.6683], ["O", "1a", 0.7283, 0.6058, 0.3442], ["O", "1a", 0.7257, 0.7455, 0.0046], ["O", "1a", 0.7294, 0.3513, 0.5545], ["O", "1a", 0.7383, 0.9995, 0.7567], ["O", "1a", 0.7804, 0.0276, 0.3053], ["O", "1a", 0.792, 0.3239, 0.039]], "relaxed_in": "r²SCAN", "starting_structure": "a calculated one from the Materials Project"}, "ground_state": {"method": "r²SCAN", "program": "dft", "energy_above_hull_meV_per_atom": 35, "band_gap_eV": 5.01, "magnetic_order": "none"}, "notes_on_the_results": {"notes": ["Those differ slightly, which adds to the error of any difference between the runs, and can by itself fail a check.", "On 16 k-points, with the screening and the empty bands cut off at 100 eV, G₀W₀'s gap is an unconverged 6.85 eV. Extrapolating the mesh, from 8 and 16 points, changes that by −0.01 eV. Extrapolating the basis, by runs with harder PAW files and cutoffs of up to 260 eV on a coarser mesh, and by a remainder that is fitted to higher cutoffs in small cells, changes it by +0.54 eV. The numerical error is about ±0.09 eV, mostly from the basis."]}, "run_times": {"this_property": ["G₀W₀@r²SCAN quasiparticle energies with their ground state, 2 runs (24 atoms, 763 bands, 100 eV screening cutoff): 25 s (2 k-points) and 85 s (8 k-points) on 4 vCPUs (Intel Xeon).", "G₀W₀@r²SCAN quasiparticle energies with their ground state (24 atoms, 16 k-points, 763 bands, 100 eV screening cutoff): 53 s on 16 vCPUs (Intel Xeon).", "G₀W₀@r²SCAN quasiparticle energies with their ground state, 2 runs (24 atoms, 2 k-points): 1.9 min (823 bands, 105 eV screening cutoff) and 8.8 min (1,539 bands, 165 eV screening cutoff) on 4 vCPUs (Intel Xeon).", "G₀W₀@r²SCAN quasiparticle energies with their ground state (24 atoms, 2 k-points, 2,963 bands, 260 eV screening cutoff): 10 min on 16 vCPUs (Intel Xeon).", "r²SCAN single point with band energies (24 atoms, 36 k-points, bands at 6 k-points): 12 s on 16 vCPUs (Intel Xeon).", "Together these used 3.9 vCPU-hours."]}}